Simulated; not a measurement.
{"material": "amorphous SiO₂/largely crystalline HfO₂ with an oxide layer of 75% Te and 25% Ga", "family": "dipole layers between amorphous silica and largely crystalline hafnia", "design": {"dopant": "Ga", "codopant": "Te", "share": 75}, "added_cations_1e14_per_cm2": {"Ga": 1.81, "Te": 5.44}, "method": "Learned potentials made this structure. NEP89 quenched the two films, and PET-MAD relaxed them, and then, with every mass set to 25 u, melted the middle of the stack at 5000 K, held it at 3200 K for 4.5 ps, cooled it to 1400 K in 9 ps and then to 100 K, and relaxed it. r²SCAN at 500 eV (PAW, Γ point, dipole correction) then relaxed it for up to 12 steps, towards 0.12 eV/Å. Atoms tagged 0 stayed where the potentials put them, and those tagged 2 moved as one body. The undoped stacks' and crystalline oxides' values were calculated beforehand in the DFT code, with the same PAW files. A threshold shift is the vacuum step of a blank, which is the same stack with a layer of HfO₂, less this stack's.", "check_against_measurements": "This method missed its check: for six elements, differences between mean shifts were 0.32 V off, where 0.25 was allowed and predicting no change gives 0.44. That supports a large change's direction, and not its size. The other quantities are unchecked. No measured shift was compared for Ga. No measured shift was compared for Te.", "limits": "There is no silicon channel, gate metal or fixed charge, and the layer was put at the interface by hand. The potentials have no explicit long-range electrostatics. PET-MAD's energies favour large dipoles more than r²SCAN's do, so it probably exaggerates differences between layers. The slab's free faces can set its gap. The melt's height is fixed by an assumed volume for each oxide, which the added thickness mostly repeats.", "note": "This is one small glass. Its step scatters from glass to glass by 0.6 to 1.2 V, depending on the layer, so only the mean of many is a prediction. A state's shares are as the DFT code divides it among the atoms, and another division would give other shares.", "zero_of_the_shifts": "The blank only adds HfO₂ to HfO₂, which should shift nothing, yet its vacuum step lies 0.26 ± 0.05 V from that of the stack with no layer, for an unknown cause. So the zero of these shifts is unsure by about that much, and those from the blank were mostly more negative than the measured ones.", "threshold_shift_of_all_cells_V": {"mean": -0.64, "standard_error": 0.068, "cells": 127, "mean_from_the_stack_with_no_layer": -0.374}, "r2SCAN": {"vacuum_step_hafnia_less_silica_eV": -0.202, "slab_gap_eV": 3.068, "highest_filled_state_shares": {"O": 0.96, "Si": 0.0, "Hf": 0.04, "Te": 0.0, "Ga": 0.0}, "lowest_empty_state_shares": {"O": 0.47, "Si": 0.03, "Hf": 0.04, "Te": 0.4, "Ga": 0.06}, "threshold_shift_V": -1.639, "largest_force_left_eV_per_angstrom": 0.114, "dopants": {"Ga": {"effective_coordination_number": 3.96, "oxygen_bond_angstrom": 1.857, "share_of_its_oxygens_on_Si": 0.5, "share_of_its_oxygens_on_Hf": 0.25}, "Te": {"effective_coordination_number": 3.32, "oxygen_bond_angstrom": 1.927, "share_of_its_oxygens_on_Si": 0.24, "share_of_its_oxygens_on_Hf": 0.71}}, "Si_O_Si_bridges": 42, "oxygens_on_one_Si": 12, "O_O_bonds": 0}, "structure_from_the_learned_potentials": {"cell_angstrom": [10.5, 10.5, 30.0], "elements": "O Si O Si O O Si Si O Si O Si O O O O Si O O O O Si Si O O O Si O O O O O Si O O O O Si O O O O Si O O Si Si Si O O O Si O O Si O O O O O O Si Si O O O O O Si Si Si Si O Hf O O Hf O O O Hf Hf O O O Hf O Hf O Hf O O Hf O O O O Hf O O O O O Hf Hf O O Hf Hf O O Hf Hf O Hf O O Hf O O O O O O O O Hf O Hf O Hf O O O O O O Hf O O O Hf Hf Hf Te O O O O O Ga O Te O O O O O Te O Ga O Te O Te O Te", "tags": "00111000011111000101011110011001010101110110101111110011011000000000001111222222211212111121222212111111212122222222212111122221112212121111211111111111111111111111111", "positions_angstrom": [[10.264, 2.8, 5.54], [2.263, 7.018, 7.085], [7.266, 6.239, 12.616], [7.259, 0.688, 12.081], [1.751, 5.495, 10.74], [3.798, 2.827, 8.33], [10.419, 5.594, 7.58], [8.931, 3.667, 6.049], [3.517, 6.931, 6.082], [6.376, 7.01, 13.706], [5.237, 3.019, 10.799], [3.973, 2.438, 9.899], [8.513, 4.518, 11.259], [5.098, 9.055, 10.738], [2.628, 7.058, 8.665], [5.298, 7.05, 7.906], [6.586, 6.3, 8.498], [8.453, 10.445, 12.915], [7.691, 7.498, 8.563], [8.904, 6.979, 10.752], [1.378, 5.684, 6.902], [0.797, 2.571, 13.576], [4.2, 8.509, 11.969], [9.323, 2.43, 10.097], [0.417, 0.033, 11.155], [4.754, 1.205, 6.388], [3.985, 2.627, 6.725], [6.923, 0.34, 10.555], [8.636, 9.759, 15.813], [5.816, 10.239, 8.359], [1.142, 0.468, 6.171], [3.413, 9.555, 12.908], [9.658, 3.0, 8.61], [3.866, 4.826, 12.23], [2.437, 2.69, 6.177], [6.738, 6.685, 16.944], [10.167, 6.987, 8.357], [7.782, 5.917, 11.146], [2.649, 3.028, 10.59], [6.021, 0.374, 13.057], [7.506, 3.908, 5.263], [0.956, 8.067, 10.443], [5.502, 10.373, 9.929], [3.308, 9.922, 7.481], [9.859, 2.913, 12.848], [5.055, 7.336, 6.318], [0.372, 9.518, 9.955], [9.068, 7.686, 9.309], [6.558, 5.802, 10.061], [7.554, 2.287, 12.087], [9.321, 9.236, 9.545], [2.449, 4.294, 11.576], [1.452, 8.335, 6.577], [1.031, 9.946, 8.577], [2.145, 7.002, 10.222], [4.208, 0.853, 10.05], [5.306, 8.948, 6.095], [1.684, 3.71, 12.843], [7.315, 8.134, 14.367], [5.923, 6.235, 5.453], [10.247, 4.506, 8.763], [1.723, 9.815, 7.155], [6.281, 4.722, 6.024], [6.855, 5.044, 7.513], [4.933, 3.802, 6.096], [8.547, 2.899, 7.432], [9.44, 5.187, 6.359], [0.447, 2.175, 8.025], [0.943, 2.064, 6.456], [4.836, 10.209, 7.053], [5.782, 5.503, 16.302], [8.909, 3.02, 11.56], [2.766, 9.86, 17.043], [8.848, 1.036, 17.099], [0.503, 6.488, 24.674], [0.498, 8.93, 24.735], [9.252, 2.542, 24.313], [2.248, 6.538, 22.715], [3.998, 6.487, 24.672], [2.25, 1.29, 22.731], [2.248, 7.784, 24.304], [2.28, 1.5, 16.682], [1.838, 8.409, 19.429], [9.249, 9.262, 22.922], [5.073, 9.413, 15.382], [5.751, 2.542, 24.313], [3.918, 0.373, 20.945], [5.906, 1.102, 20.544], [9.533, 10.248, 18.774], [2.414, 6.747, 20.596], [5.746, 6.542, 22.714], [6.51, 4.053, 16.444], [0.502, 5.125, 23.197], [2.249, 4.008, 22.916], [7.5, 8.93, 24.737], [0.5, 3.687, 24.732], [7.501, 10.488, 21.082], [9.249, 7.786, 24.305], [7.571, 2.561, 20.987], [3.968, 5.472, 21.112], [9.242, 2.849, 16.37], [7.241, 5.224, 21.034], [0.173, 2.532, 20.294], [0.799, 9.591, 18.137], [4.0, 10.377, 23.213], [2.718, 3.141, 19.831], [9.252, 6.538, 22.718], [3.723, 9.495, 19.16], [7.501, 10.378, 23.215], [5.751, 4.013, 22.918], [7.501, 1.245, 24.69], [2.25, 2.54, 24.313], [0.5, 10.377, 23.214], [9.253, 4.008, 22.914], [7.503, 5.124, 23.195], [0.503, 1.243, 24.69], [3.998, 8.928, 24.733], [0.906, 4.24, 19.492], [4.001, 1.242, 24.689], [6.901, 1.192, 15.961], [5.513, 2.862, 19.509], [3.122, 0.807, 14.984], [0.764, 5.496, 21.003], [5.751, 9.266, 22.926], [7.503, 3.687, 24.728], [5.75, 1.294, 22.731], [5.749, 7.784, 24.304], [2.191, 0.598, 18.883], [9.149, 1.058, 20.487], [0.389, 0.708, 16.826], [3.999, 5.124, 23.196], [2.249, 9.263, 22.922], [6.9, 7.796, 19.575], [9.251, 1.289, 22.732], [0.47, 0.13, 21.093], [7.498, 6.49, 24.668], [4.089, 2.521, 17.048], [1.991, 1.474, 20.68], [5.554, 10.351, 18.983], [8.099, 1.745, 18.757], [3.999, 3.685, 24.729], [3.997, 4.194, 18.471], [6.792, 10.097, 14.691], [5.661, 6.58, 20.636], [6.453, 8.403, 17.875], [4.618, 8.092, 17.943], [5.801, 5.873, 14.685], [3.294, 7.41, 11.246], [1.126, 2.868, 15.159], [0.314, 8.243, 16.728], [5.593, 2.57, 15.896], [5.62, 5.269, 19.071], [3.219, 9.432, 14.951], [9.977, 4.795, 18.197], [4.266, 5.325, 16.794], [4.126, 8.017, 20.567], [0.065, 8.774, 13.916], [0.913, 0.994, 13.551], [5.48, 3.86, 12.567], [1.472, 3.352, 17.521], [10.322, 10.278, 12.832], [2.469, 5.557, 18.947], [0.065, 4.17, 16.44], [4.98, 2.842, 14.064], [7.225, 3.879, 19.591], [5.143, 7.696, 12.985], [9.547, 8.097, 15.339]]}, "structure_after_r2SCAN": {"cell_angstrom": [10.5, 10.5, 30.0], "elements": "O Si O Si O O Si Si O Si O Si O O O O Si O O O O Si Si O O O Si O O O O O Si O O O O Si O O O O Si O O Si Si Si O O O Si O O Si O O O O O O Si Si O O O O O Si Si Si Si O Hf O O Hf O O O Hf Hf O O O Hf O Hf O Hf O O Hf O O O O Hf O O O O O Hf Hf O O Hf Hf O O Hf Hf O Hf O O Hf O O O O O O O O Hf O Hf O Hf O O O O O O Hf O O O Hf Hf Hf Te O O O O O Ga O Te O O O O O Te O Ga O Te O Te O Te", "tags": "00111000011111000101011110011001010101110110101111110011011000000000001111222222211212111121222212111111212122222222212111122221112212121111211111111111111111111111111", "positions_angstrom": [[10.264, 2.8, 5.54], [2.263, 7.018, 7.085], [7.181, 6.482, 12.576], [7.136, 0.884, 12.046], [1.658, 5.574, 10.699], [3.798, 2.827, 8.33], [10.419, 5.594, 7.58], [8.931, 3.667, 6.049], [3.517, 6.931, 6.082], [6.274, 7.218, 13.678], [5.119, 3.1, 10.83], [3.909, 2.478, 9.907], [8.588, 4.683, 11.413], [5.075, 9.121, 10.758], [2.628, 7.058, 8.665], [5.298, 7.05, 7.906], [6.586, 6.3, 8.498], [8.323, 10.663, 12.884], [7.691, 7.498, 8.563], [8.9, 7.092, 10.751], [1.378, 5.684, 6.902], [0.69, 2.605, 13.547], [4.09, 8.647, 11.963], [9.246, 2.528, 10.106], [0.305, 0.097, 11.142], [4.754, 1.205, 6.388], [3.985, 2.627, 6.725], [6.857, 0.469, 10.526], [8.426, 10.078, 15.753], [5.816, 10.239, 8.359], [1.142, 0.468, 6.171], [3.307, 9.754, 12.829], [9.658, 3.0, 8.61], [3.704, 4.897, 12.204], [2.437, 2.69, 6.177], [6.472, 7.06, 16.895], [10.167, 6.987, 8.357], [7.786, 6.036, 11.176], [2.556, 3.087, 10.516], [5.872, 0.599, 12.994], [7.506, 3.908, 5.263], [0.876, 8.122, 10.414], [5.46, 10.426, 9.919], [3.308, 9.922, 7.481], [9.718, 2.836, 12.863], [5.055, 7.336, 6.318], [0.309, 9.581, 9.941], [9.073, 7.731, 9.283], [6.598, 5.794, 10.06], [7.403, 2.49, 12.011], [9.285, 9.297, 9.45], [2.322, 4.343, 11.508], [1.452, 8.335, 6.577], [1.031, 9.946, 8.577], [2.081, 7.072, 10.206], [4.158, 0.894, 10.034], [5.306, 8.948, 6.095], [1.494, 3.729, 12.711], [7.144, 8.412, 14.314], [5.923, 6.235, 5.453], [10.247, 4.506, 8.763], [1.723, 9.815, 7.155], [6.281, 4.722, 6.024], [6.855, 5.044, 7.513], [4.933, 3.802, 6.096], [8.547, 2.899, 7.432], [9.44, 5.187, 6.359], [0.447, 2.175, 8.025], [0.943, 2.064, 6.456], [4.836, 10.209, 7.053], [5.578, 5.814, 16.281], [8.831, 3.129, 11.565], [2.516, 10.241, 16.96], [8.601, 1.443, 16.999], [0.16, 6.96, 24.563], [0.155, 9.402, 24.625], [8.909, 3.014, 24.202], [1.906, 7.01, 22.604], [3.655, 6.959, 24.562], [1.907, 1.762, 22.62], [1.906, 8.256, 24.194], [2.069, 1.841, 16.593], [1.543, 8.848, 19.374], [8.906, 9.734, 22.812], [4.857, 9.646, 15.312], [5.409, 3.014, 24.202], [3.588, 0.824, 20.847], [5.57, 1.567, 20.447], [9.163, 10.649, 18.674], [2.086, 7.182, 20.49], [5.403, 7.014, 22.604], [6.256, 4.355, 16.561], [0.159, 5.597, 23.086], [1.907, 4.48, 22.805], [7.158, 9.402, 24.627], [0.157, 4.159, 24.621], [7.169, 10.974, 20.963], [8.906, 8.258, 24.195], [7.237, 3.018, 20.852], [3.641, 5.914, 20.999], [9.038, 3.213, 16.137], [6.901, 5.672, 20.934], [-0.13, 2.996, 20.18], [0.469, 10.029, 18.128], [3.657, 10.849, 23.103], [2.402, 3.58, 19.718], [8.91, 7.01, 22.608], [3.433, 9.922, 19.073], [7.158, 10.85, 23.105], [5.408, 4.485, 22.807], [7.158, 1.717, 24.58], [1.907, 3.012, 24.203], [0.157, 10.849, 23.103], [8.911, 4.48, 22.803], [7.16, 5.596, 23.084], [0.16, 1.715, 24.579], [3.655, 9.4, 24.623], [0.608, 4.681, 19.344], [3.658, 1.714, 24.578], [6.659, 1.489, 15.92], [5.221, 3.328, 19.389], [3.064, 1.148, 14.93], [0.433, 5.94, 20.85], [5.408, 9.738, 22.815], [7.16, 4.159, 24.617], [5.408, 1.766, 22.62], [5.406, 8.256, 24.194], [1.909, 1.011, 18.786], [8.834, 1.527, 20.372], [0.134, 1.101, 16.792], [3.657, 5.596, 23.086], [1.906, 9.735, 22.812], [6.621, 8.216, 19.493], [8.908, 1.761, 22.622], [0.143, 0.584, 20.954], [7.155, 6.962, 24.558], [3.835, 2.879, 16.99], [1.672, 1.922, 20.575], [5.246, 10.807, 18.885], [7.931, 2.287, 18.615], [3.656, 4.157, 24.619], [3.698, 4.615, 18.371], [6.575, 10.366, 14.668], [5.322, 7.033, 20.543], [6.159, 8.777, 17.795], [4.339, 8.476, 17.899], [5.792, 6.039, 14.656], [3.2, 7.537, 11.231], [1.012, 3.051, 15.078], [0.085, 8.646, 16.725], [5.373, 2.882, 15.91], [5.29, 5.732, 18.966], [3.007, 9.783, 14.879], [9.754, 5.207, 17.932], [4.021, 5.673, 16.646], [3.812, 8.464, 20.497], [-0.212, 8.876, 13.9], [0.836, 1.018, 13.59], [5.367, 4.051, 12.524], [1.245, 3.722, 17.404], [10.168, 10.384, 12.818], [2.174, 5.994, 18.823], [-0.113, 4.494, 16.256], [4.906, 3.083, 14.037], [6.921, 4.358, 19.484], [4.965, 7.806, 13.013], [9.296, 8.378, 15.397]]}, "run_times": ["melt and quench of 2 cells with the learned potential PET-MAD, 64 runs (167 atoms): 2,304 to 5,700 s each on 4 vCPUs (AMD EPYC, Intel Xeon).", "r²SCAN relaxation, 128 runs (167 atoms): 124 to 1,288 s each on 16 vCPUs (AMD EPYC, Intel Xeon).", "HSE06 single point, 3 runs (167 atoms): 437 to 602 s each on 16 vCPUs (AMD EPYC)."]}